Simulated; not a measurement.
{"formula": "Mg3BN3", "space_group": "P6_3/mmc", "property": "quasiparticle band gap", "method": {"name": "G₀W₀ from r²SCAN, without phonons or spin–orbit coupling", "program": "dft", "known_error": "In our tests on 44 semiconductors without heavy atoms, none an oxide, G₀W₀ from r²SCAN missed the measured band gap by 0.15 eV on average, and was more often too wide."}, "notes": ["Excitons absorb light below this gap: by some tens of meV in a covalent semiconductor, by up to several tenths of an eV in an oxide, and by 1 to 4 eV where molecular ions or separate groups, such as NO₂⁻ or VO₄³⁻, hold them.", "The DFT code gives the quasiparticle levels, and our own scripts extrapolate them in plane waves and k-points and interpolate them onto a denser mesh of k-points.", "Coordinates of k are in the reciprocal axes of the conventional cell."], "caution": "Some of these results are doubtful; see the notes after them.", "structure": {"cell": {"a": 3.535, "c": 16.006}, "sites": [["Mg", "2b", 0, 0, 0.25], ["Mg", "4f", "1/3", "2/3", 0.1227], ["B", "2a", 0, 0, 0], ["N", "2c", "1/3", "2/3", 0.25], ["N", "4e", 0, 0, 0.0837]], "relaxed_in": "r²SCAN", "starting_structure": "a measured one from the Crystallography Open Database"}, "values": {"band_gap_eV": 3.29, "gap_type": "direct, or nearly so", "valence_top_at": "Γ", "conduction_bottom_at": "Γ", "least_direct_gap_eV": 3.29, "numerical_error_eV": 0.06, "quasiparticle_weight_at_valence_top": 0.76, "quasiparticle_weight_at_conduction_bottom": 0.83, "gap_between_the_same_states_in_r²SCAN_eV": 1.82, "gap_between_the_same_states_with_bare_exchange_eV": 9.4}, "ground_state": {"method": "r²SCAN", "program": "dft", "energy_above_hull_meV_per_atom": 16, "band_gap_eV": 1.83, "magnetic_order": "none"}, "notes_on_the_results": {"notes": ["Other k-points, in another valley or along a flat band, lie so near an edge in energy that whether the gap is direct is too close to tell. Taken at face value, the valence band is 0.04 eV lower at a point near k = (0.08, 0, 0.5) than at Γ.", "On 50 k-points, with the screening and the empty bands cut off at 100 eV, G₀W₀'s gap is an unconverged 2.92 eV. Extrapolating the mesh, from 16 and 50 points, changes that by +0.01 eV. Extrapolating the basis, by runs with harder PAW files and cutoffs of up to 260 eV on a coarser mesh, and by a remainder that is fitted to higher cutoffs in small cells, changes it by +0.36 eV. The numerical error is about ±0.06 eV, mostly from the basis.", "The remaining notes are on the crystal's structure and ground state.", "Only estimates put some other structures of this formula higher, so one may still be lower. They rest partly on a stored DFT result in the DFT code's r²SCAN+rVV10, shifted by a fit to the scale of the DFT code's r²SCAN, and partly on a structure that a learned potential relaxed, and DFT didn't."]}, "run_times": {"this_property": ["G₀W₀@r²SCAN quasiparticle energies with their ground state, 5 runs (14 atoms): from 8 s (16 k-points, 441 bands, 100 eV screening cutoff) to 21 s (9 k-points, 882 bands, 165 eV screening cutoff) on 4 vCPUs (AMD EPYC), summing to 68 s.", "G₀W₀@r²SCAN quasiparticle energies with their ground state (14 atoms, 9 k-points, 1,697 bands, 260 eV screening cutoff): 18 s on 16 vCPUs (AMD EPYC).", "r²SCAN single point with band energies (14 atoms, 98 k-points, bands at 10 k-points): 6 s on 4 vCPUs (AMD EPYC).", "Together these used 9.7 vCPU-minutes."]}}